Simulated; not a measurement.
{"formula": "Ba4AgSb3O12", "space_group": "Im-3m", "property": "Seebeck coefficient against doping and temperature", "of": {"carriers": "electrons"}, "method": {"name": "Boltzmann equation at a constant relaxation time, on HSE06's bands with spin–orbit coupling, as our own script fitted them to its levels and r²SCAN's", "program": "The DFT code and BoltzTraP2 26.3.1", "known_error": "In our tests on 16 doped crystals with gaps under 1 eV in r²SCAN, it missed 66 measured coefficients by 20 μV/K in the median, and nine in ten by under 70."}, "notes": ["BoltzTraP2 interpolated the bands from 32 k-points that symmetry leaves distinct, and misses further points near the edges by about 1 meV.", "Each mass is that of one parabolic band with as many electrons and the same conductivity or Seebeck coefficient.", "While one sign of carrier conducts, the coefficient depends on how the relaxation time changes with energy, and not on its length. The second set of values has scattering in proportion to the density of states, which in doped crystals missed measurements by more, nearly always falling short, and sometimes had the wrong sign.", "The highest power factor is sought among the dopings of 10¹⁷ to 10²¹ per cm³ that give the coefficient the carriers' own sign, and leave the Fermi level within 0.5 eV of the gap.", "Doping only moves the Fermi level in the static crystal's bands, which is crude at 10²¹ per cm³. Phonon drag and polarons are left out, and whether the crystal can be so doped or so heated isn't calculated.", "The remaining notes are on the crystal's structure and ground state.", "r²SCAN puts Cu's and Ag's filled d levels too high, so such a compound's gap is typically 0.8 to 1.5 eV too narrow, and can close."], "caution": "Some of these results are doubtful; see the notes after them.", "structure": {"cell": {"a": 8.362}, "sites": [["Ag", "2a", 0, 0, 0], ["Ba", "8c", 0.25, 0.25, 0.25], ["Sb", "6b", 0, 0.5, 0.5], ["O", "12d", 0.25, 0, 0.5], ["O", "12e", 0.2739, 0, 0]], "relaxed_in": "r²SCAN", "starting_structure": "a calculated one from the Alexandria database"}, "values": {"net_doping_per_cm3": [1e+18, 1e+19, 1e+20, 1e+21], "seebeck_coefficient_microvolt_per_K": {"300 K": [-326, -146, -39, null], "600 K": [-416, -224, -75, null], "900 K": [-468, -274, -108, null]}, "seebeck_coefficient_with_scattering_by_density_of_states_microvolt_per_K": {"300 K": [-278, -109, -22, null], "600 K": [-367, -180, -47, null], "900 K": [-419, -227, -71, null]}, "conductivity_over_relaxation_time_1e18_per_ohm_m_s": {"300 K": [0.1, 1.0, 9.4, null], "600 K": [0.1, 0.99, 9.3, null], "900 K": [0.098, 0.97, 9.2, null]}, "undoped_seebeck_coefficient_microvolt_per_K": {"900 K": -514}, "undoped_seebeck_coefficient_with_scattering_by_density_of_states_microvolt_per_K": {"900 K": -698}, "undoped_conductivity_over_relaxation_time_1e18_per_ohm_m_s": {"900 K": 0.0039}, "undoped_carriers_of_each_sign_per_cm3": {"900 K": 3.4e+16}, "fermi_level_above_the_conduction_band_bottom_eV": {"300 K": [-0.03, 0.05, 0.27, null], "600 K": [-0.12, 0.02, 0.27, null], "900 K": [-0.23, -0.04, 0.25, null]}, "conductivity_mass_in_electron_masses": {"300 K": [0.28, 0.28, 0.3, null], "600 K": [0.28, 0.28, 0.3, null], "900 K": [0.29, 0.29, 0.31, null]}, "seebeck_mass_in_electron_masses": {"300 K": [0.27, 0.27, 0.28, null], "600 K": [0.27, 0.27, 0.28, null], "900 K": [0.28, 0.28, 0.28, null]}, "highest_power_factor_over_relaxation_time_1e10_W_per_m_K2_s": {"300 K": 2.2, "600 K": 6.0, "900 K": 11}, "doping_at_that_power_factor_per_cm3": {"300 K": 1e+19, "600 K": 4e+19, "900 K": 7e+19}, "seebeck_coefficient_at_that_power_factor_microvolt_per_K": {"300 K": -130, "600 K": -132, "900 K": -133}, "gap_of_these_bands_eV": 1.23}, "ground_state": {"method": "r²SCAN", "program": "dft", "energy_above_hull_meV_per_atom": 0, "magnetic_order": "none"}, "notes_on_the_results": {"notes": ["The bands are r²SCAN's, corrected by a fit to HSE06's own levels at 34 k-points. Near the edges the fit misses a point that is left out of it by about 1 meV, on average.", "The bands have a gap of 1.23 eV, against a gap of 0.40 eV in r²SCAN with spin–orbit coupling.", "Within 0.3 eV of their bottom, the conduction bands have minima at Γ (one valley).", "The undoped values hang on the gap, and the coefficient above all on the assumption that electrons and holes have the same relaxation time. At 900 K they hold only for a perfect crystal, since a real one's defects can outnumber so few carriers. At 300 and 600 K the gap is too wide for the sums to give them.", "A null Seebeck coefficient at one doping is where the Fermi level would lie over 0.5 eV beyond the gap, which wasn't calculated."]}, "run_times": {"this_property": ["r²SCAN+SOC single point with band energies, 4 runs (20 atoms, 4×4×4 k-mesh): from 16 s (bands at 4 k-points) to 27 s (bands at 42 k-points) on 16 vCPUs (Intel Xeon), summing to 82 s.", "Gaussian-process model of a hybrid's correction to the bands, 3 runs: 1 to 2 s each on 4 vCPUs (Intel Xeon), summing to 4 s.", "HSE06+SOC single point with band energies, 5 runs (20 atoms, 3×3×3 k-mesh, bands at 6 k-points, light settings): 49 s to 2.1 min each on 32 vCPUs, summing to 7.8 min.", "BoltzTraP2, band interpolation and Boltzmann transport (20 atoms, 4 bands, 32 irreducible k-points): 5 s on 4 vCPUs (Intel Xeon).", "BoltzTraP2, band interpolation and search for valleys (20 atoms, 4 bands, 32 irreducible k-points): 2 s on 4 vCPUs (Intel Xeon).", "Together these used 4.5 vCPU-hours."]}}